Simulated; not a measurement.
{"formula": "PtSbP", "space_group": "P2_13", "property": "band gap under pressure", "method": {"name": "r²SCAN, from cells of slightly less and more volume with the shape and atoms relaxed, at 0 K", "program": "dft", "known_error": "In our tests of r²SCAN on nine mostly stiff crystals without moments, the gap's dE/d ln V was on average 1.0 eV from the measured one and its dE/dP 7 meV per GPa, though a soft crystal's error per GPa can be many times that."}, "notes": ["The slopes leave out spin–orbit coupling, which can change them."], "caution": "The crystal's structure or ground state is in some doubt; see the notes after the results.", "values": {"gap_slope_with_pressure_meV_per_GPa": 29.2, "gap_slope_with_log_volume_eV": -4.29, "least_direct_gap_slope_with_log_volume_eV": -1.87, "hydrostatic_bulk_modulus_GPa": 147}, "structure": {"cell": {"a": 6.119}, "sites": [["Pt", "4a", 0.0178, 0.0178, 0.0178], ["Sb", "4a", 0.3817, 0.3817, 0.3817], ["P", "4a", 0.6184, 0.6184, 0.6184]], "relaxed_in": "r²SCAN", "starting_structure": "a calculated one from the Alexandria database"}, "ground_state": {"method": "r²SCAN", "program": "dft", "energy_above_hull_meV_per_atom": 83, "band_gap_eV": 0.47, "band_gap_with_spin_orbit_eV": 0.44, "magnetic_order": "none"}, "notes_on_the_results": {"notes": ["With 2% less and more volume (steps of 0.02 in ln V), and the shape and atoms relaxed, the pressure changes by +3.08 and −2.79 GPa, which is a bulk modulus of 147 GPa.", "The r²SCAN gap changes by +87 meV when squeezed and by −85 meV when stretched, so dE/d ln V is −4.29 eV and dE/dP is 29.2 meV per GPa.", "The least direct gap changes by +38 meV when squeezed and by −37 meV when stretched, so its dE/d ln V is −1.87 eV and its dE/dP is 12.7 meV per GPa.", "The remaining notes are on the crystal's structure and ground state.", "Without spin–orbit coupling, a narrow gap in r²SCAN of a compound of Sb, Te, Hg or Tl can be too wide as well as too narrow."]}, "run_times": {"this_property": ["r²SCAN relaxation in a fixed cell, 3 runs (12 atoms, 250 k-points): from 8 s (3 steps) to 20 s (4 steps) on 16 vCPUs, summing to 48 s.", "r²SCAN single point with band energies, 3 runs (12 atoms, 5×5×5 k-mesh, bands at 34 k-points): 20 s each on 4 vCPUs (Intel Xeon), summing to 60 s.", "Together these used 17 vCPU-minutes."]}}